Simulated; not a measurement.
{"formula": "NaHSO4", "space_group": "P2_1/c", "property": "electronic permittivity and Born charges", "method": {"name": "HSE06 perturbation theory, with the ions held, on the structure from r²SCAN", "program": "dft", "known_error": "In our tests of HSE06 on 19 crystals without moments, the electronic permittivity was typically 2% from the measured one, and at worst 35% too low, but no tested crystal was molecular or hydrogen-bonded."}, "notes": ["The indices and the reflectance, at normal incidence, hold well below the gap and above the vibrations, and the polarisability is by Clausius and Mossotti's relation. A single permittivity is a mean over directions, and the single index and the reflectance follow from the mean electronic permittivity. The principal indices are listed lowest first, and the birefringence is their spread.", "Tensors have x along a and y in the plane of a and b, and a Born tensor is that of the atom at its site's listed position, with a row for each direction of the field. An element's sites are numbered in the structure's order.", "The structure's stability wasn't tested in HSE06.", "The remaining notes are on the crystal's structure and ground state.", "The gap in r²SCAN is typically 20 to 30% too narrow, by our tests."], "values": {"electronic_permittivity": 2.14, "refractive_index": 1.46, "principal_refractive_indices": [1.448, 1.462, 1.479], "birefringence": 0.031, "reflectance_below_the_gap": 0.035, "electronic_polarisability_Å3_per_formula_unit": 5.42, "electronic_permittivity_tensor": [[2.12, 0, -0.02], [0, 2.19, 0], [-0.02, 0, 2.12]], "born_charges_e": [{"site": "Na", "mean": 1.17, "tensor": [[1.2, -0.04, 0.03], [0.09, 1.13, 0.01], [0.09, -0.01, 1.17]]}, {"site": "H", "mean": 0.66, "tensor": [[0.65, 0.35, -0.08], [0.53, 0.9, -0.05], [-0.19, -0.1, 0.44]]}, {"site": "S", "mean": 3.24, "tensor": [[3.02, -0.27, -0.06], [-0.04, 3.42, 0.25], [0.02, 0.23, 3.28]]}, {"site": "O1", "mean": -1.25, "tensor": [[-1.26, -0.55, 0.02], [-0.59, -1.54, 0.03], [0.02, 0.05, -0.96]]}, {"site": "O2", "mean": -1.21, "tensor": [[-1.07, -0.15, 0.22], [-0.17, -1.71, 0.27], [0.27, 0.19, -0.87]]}, {"site": "O3", "mean": -1.26, "tensor": [[-1.49, 0.02, -0.47], [0.15, -1.03, 0.17], [-0.51, 0.15, -1.26]]}, {"site": "O4", "mean": -1.35, "tensor": [[-1.07, 0.29, 0.34], [0.33, -1.18, -0.37], [0.29, -0.36, -1.79]]}]}, "measured": ["Measured on NaHSO4 (triclinic, P-1): refractive index 1.459 (at 589 nm, single value)."], "structure": {"cell": {"a": 5.128, "b": 7.522, "c": 9.292, "beta": 113.06}, "sites": [["Na", "4e", 0.0132, 0.0059, 0.2968], ["H", "4e", 0.3885, 0.542, 0.6256], ["S", "4e", 0.4038, 0.2244, 0.0628], ["O", "4e", 0.2291, 0.1237, 0.5607], ["O", "4e", 0.2831, 0.067, 0.1323], ["O", "4e", 0.2983, 0.7447, 0.3349], ["O", "4e", 0.3641, 0.1698, 0.9038]], "relaxed_in": "r²SCAN", "starting_structure": "a calculated one from the Materials Project"}, "ground_state": {"method": "r²SCAN", "program": "dft", "energy_above_hull_meV_per_atom": 0, "magnetic_order": "none"}, "run_times": {"this_property": ["HSE06 single point (28 atoms, 12 k-points): 12 s on 16 vCPUs (AMD EPYC).", "HSE06 DFPT permittivity and Born charges with their ground state (28 atoms, 12 k-points, further k-points of its own for the field's response): 74 s on 16 vCPUs (AMD EPYC).", "Together these used 23 vCPU-minutes."]}}